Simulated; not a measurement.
{"formula": "RbCaCeBr6", "space_group": "P-31c", "property": "magnetic ground state among collinear orders", "method": {"name": "r²SCAN+U (U = 1 eV on Ce)", "program": "dft", "known_error": "On oxides and halides of Ce and uranium we have tested it on only two measured magnets, which are too few to give its error."}, "notes": ["The moments are spins alone, and a site's is that within a sphere whose radius is about 0.4 of its atom's shortest bond.", "In our tests on UO₂, CeO₂ and CeF₃, the gap in r²SCAN+U was about 1 to 3 eV too narrow (against the measured gaps in Chen and Kaltsoyannis, J. Phys. Chem. C 126, 11426, 2022; Lukens et al., Chemical Science, 2023; and Itoh et al., Journal of Luminescence, 2009)."], "caution": "Some of these results are doubtful; see the notes after them.", "values": {"magnetic_order": "ferromagnetic", "kind_of_order_is_decided_in_this_method": false, "net_moment_μB_per_formula_unit": 1.0, "magnetisation_T": 0.032, "site_moments_μB": {"Ce": 1.01}}, "structure": {"cell": {"a": 7.585, "c": 14.665}, "sites": [["Rb", "2b", 0, 0, 0], ["Ca", "2c", "1/3", "2/3", 0.25], ["Ce", "2d", "2/3", "1/3", 0.25], ["Br", "12i", 0.0026, 0.373, 0.1369]], "relaxed_in": "r²SCAN+U (U = 1 eV on Ce)", "starting_structure": "a calculated one from the Alexandria database"}, "ground_state": {"method": "r²SCAN+U", "program": "dft", "energy_above_hull_meV_per_atom": 16}, "notes_on_the_results": {"notes": ["The magnetic order is undecided, since the lowest states are too close to rank with confidence. One of them has opposed spins and no net moment, and the values are for another. The spins lie 7.6 Å or more apart and hardly couple, so they would be paramagnetic at all but the lowest temperatures.", "This is the lowest state found from seven collinear starts. With the full k-points, and relaxed only where that promised a gain, the best other state, in which the share of Ce–Ce pairs that are opposed is none at 7.58 Å and all at 8.54 Å, lies within 0.1 meV per Ce of it.", "The electrons with a U may settle in several states, and this is the lowest that a search found in this cell. The moment on Ce is the spin alone, without the orbital moment, which opposes the spin and is usually larger. A run that starts from free atoms' orbitals, with high parallel spins, ends instead in another insulating state. That lies 24 meV per atom above the lowest state that a search of the orbitals finds, with both on a starting guess that a learned potential had relaxed and DFT hadn't."]}}